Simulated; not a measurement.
{"formula": "BiTeI", "space_group": "P3m1", "property": "an insulator's quasiparticle gap, as photoemission measures it", "method": {"name": "a repeat of G₀W₀, starting from the crystal as relaxed in r²SCAN+rVV10", "program": "VASP 6.6.1", "settings": {"start": "r²SCAN"}, "as_run": ["G₀W₀ was repeated only on a coarser k-mesh and with the smaller bases, with no estimate of the repeat's own error. The corrections for finer meshes and for the largest basis are our DFT code's in both results, and are unchecked."], "by_quantity": ["band gap, least direct gap: G₀W₀ from r²SCAN"], "the_first_calculation_in_general": "One step of many-body perturbation theory corrects a starting functional's band edges for screened exchange and correlation. Excitons, phonons and spin–orbit coupling, which usually lower absorption edges, are left out. Started from r²SCAN it averaged 0.1 eV above 24 simple solids' measured gaps, and started from HSE06 0.3, scattering by 0.2. From r²SCAN, shallow filled d levels left gaps too narrow, by 1.4 eV in CuCl and 0.5 in ZnO, probably partly because our basis is incomplete. Our DFT code calculates the quasiparticle levels. Our own scripts extrapolate them in plane waves and k-points, interpolate the corrections onto the crystal's denser bands, and for heavy atoms may estimate spin–orbit coupling from its effect in r²SCAN.", "caveats": ["It is sometimes given in P3, a subgroup of this structure's P3m1."]}, "caution": "Some of these results are doubtful; see the notes after them.", "values": {"band_gap_by_G₀W₀_from_r²SCAN_in_eV": 1.88, "least_direct_gap_by_G₀W₀_from_r²SCAN_in_eV": 1.92, "excess_of_the_least_direct_gap_over_the_band_gap_by_G₀W₀_from_r²SCAN_in_eV": 0.04}, "structure": {"cell": {"a": 4.357, "c": 7.012}, "sites": [["Bi", "1a", 0, 0, 0], ["Te", "1b", "1/3", "2/3", 0.2426], ["I", "1c", "2/3", "1/3", 0.7005]], "relaxed_in": "r²SCAN+rVV10", "starting_structure": "a calculated one from the Materials Project"}, "notes_on_the_results": {"notes": ["VASP repeated G₀W₀ from r²SCAN on the ground state's structure, with its own PAW files, on 8 k-points. A band edge lies off that mesh, so the two codes are taken to differ there as they do on it. VASP also repeated the runs that extrapolate the basis, up to a cutoff of 165 eV in the screening, on a coarse mesh. The corrections for finer meshes and higher cutoffs are our DFT code's.", "Band gap by G₀W₀: 1.88 eV with VASP's runs in place of those of our DFT code, against 1.85 from our DFT code alone. The least direct gap is 1.92 eV, against 1.89.", "G₀W₀ was repeated only on a coarser k-mesh and with the smaller bases, with no estimate of the repeat's own error. The corrections for finer meshes and for the largest basis are our DFT code's in both results, and are unchecked."]}, "run_times": {"this_calculation": ["VASP, G₀W₀@r²SCAN quasiparticle energies with their ground state, 3 runs (3 atoms, 2×2×2 k-mesh): from 77 s (304 bands, 100 eV screening cutoff) to 3.6 min (592 bands, 165 eV screening cutoff) on 16 vCPUs, summing to 8.3 min."]}}